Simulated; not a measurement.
{"formula": "AgCo3Pd2Se8", "space_group": "R3m", "property": "electric field gradients and quadrupole couplings", "method": {"name": "r²SCAN", "program": "dft", "known_error": "In our tests on 74 crystals, 83 quadrupole couplings of various elements lay typically 10% from the measured ones, and within 25% four times in five, though small ones can be far off."}, "notes": ["The gradients are for atoms at rest. Vzz is the tensor's principal value of largest size. A coupling is the size of eQVzz/h, for the isotope's tabulated quadrupole moment Q (Stone, IAEA, INDC(NDS)-0833, 2021). A site's number counts its element's sites in the structure's order."], "caution": "Some of these results are doubtful; see the notes after them.", "structure": {"cell": {"a": 7.116, "c": 18.461}, "sites": [["Ag", "3a", 0, 0, 0], ["Co", "9b", 0.1667, 0.8333, 0.4658], ["Pd", "3a", 0, 0, 0.2612], ["Pd", "3a", 0, 0, 0.6328], ["Se", "3a", 0, 0, 0.3971], ["Se", "3a", 0, 0, 0.8643], ["Se", "9b", 0.148, 0.852, 0.7272], ["Se", "9b", 0.1823, 0.8177, 0.2062]], "relaxed_in": "r²SCAN", "starting_structure": "a calculated one from the Alexandria database"}, "values": {"sites": {"Ag": {"Vzz_1e21_V_per_m2": -4.89, "asymmetry": 0.0}, "Co": {"Vzz_1e21_V_per_m2": -1.46, "asymmetry": 0.61, "Vzz_axis": "at 47° to its shortest bond (to Se)", "isotope": "59Co", "quadrupole_coupling_size_MHz": 14.8, "highest_NQR_line_MHz": 3.05}, "Pd1": {"Vzz_1e21_V_per_m2": null}, "Pd2": {"Vzz_1e21_V_per_m2": null}, "Se1": {"Vzz_1e21_V_per_m2": 1.55, "asymmetry": 0.0}, "Se2": {"Vzz_1e21_V_per_m2": 0.07, "asymmetry": 0.0}, "Se3": {"Vzz_1e21_V_per_m2": 9.68, "asymmetry": 0.05}, "Se4": {"Vzz_1e21_V_per_m2": 11.5, "asymmetry": 0.21}}}, "ground_state": {"method": "r²SCAN", "program": "dft", "energy_above_hull_meV_per_atom": 14, "magnetic_order": "none"}, "notes_on_the_results": {"notes": ["In 10²¹ V/m², Vzz comes out as −2.46 (asymmetry 0.00) at Pd1 and −2.91 (asymmetry 0.00) at Pd2. That isn't given as a value, since it's what is left of large parts that cancel, on which our codes have disagreed.", "By Löwdin's projections, Co's d orbitals hold 7.82 electrons, and dxy + dx²−y² − (dxz + dyz)/2 − dz² is 0.00, with z along the axis of Vzz. These counts move charge from anions to cations, so they compare only between sites with like neighbours, and to about 0.03 electron. A positive imbalance makes Vzz more positive, but uneven p orbitals, which aren't counted, often outweigh it.", "At Ag, Se1, Se2, Se3 and Se4, a coarser mesh of k-points may change the gradient by up to a quarter, or by 0.04 × 10²¹ V/m² where it is small."]}, "run_times": {"this_property": ["r²SCAN single point with electric field gradients (14 atoms, 9×9×9 k-mesh): 24 s on 16 vCPUs (AMD EPYC).", "r²SCAN single point with electric field gradients (14 atoms, 7×7×7 k-mesh): 53 s on 4 vCPUs (AMD EPYC).", "r²SCAN single point (14 atoms, 7×7×7 k-mesh): 70 s on 4 vCPUs (AMD EPYC).", "Together these used 15 vCPU-minutes."]}}